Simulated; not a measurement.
{"formula": "CaCuN", "space_group": "Cmcm", "property": "band gap", "method": {"name": "HSE06, without phonons or spin–orbit coupling, but for the values that name the coupling", "program": "dft", "known_error": "In our tests on 80 compounds of Cu or Ag, HSE06 missed the measured gap by 0.35 eV on average, and was usually too narrow."}, "notes": ["HSE06's band edges were sought on its k-mesh, at points where the ground state's bands lie at or near their edges, and where its own levels pointed to a narrower gap. So a place that symmetry doesn't fix is usually taken from those bands, and is only rough.", "Coordinates of k are in the reciprocal axes of the conventional cell."], "structure": {"cell": {"a": 4.732, "b": 9.296, "c": 4.643}, "sites": [["Ca", "4c", 0, 0.2907, 0.25], ["Cu", "4a", 0, 0, 0], ["N", "4c", 0, 0.8411, 0.25]], "relaxed_in": "r²SCAN", "starting_structure": "a calculated one from the Open Quantum Materials Database"}, "values": {"band_gap_eV": 1.36, "gap_type": "indirect", "valence_top_at": "zone-boundary point k = (0, 1, 0)", "conduction_bottom_at": "near k = (0.44, 0, 0)", "least_direct_gap_eV": 1.47, "least_direct_gap_at": "near k = (0, 0.08, 0)", "band_gap_with_spin_orbit_eV": 1.36}, "ground_state": {"method": "r²SCAN", "program": "dft", "energy_above_hull_meV_per_atom": 78, "band_gap_eV": 0.51, "magnetic_order": "none"}, "notes_on_the_results": {"notes": ["Spin–orbit coupling doesn't change the gap in r²SCAN on this structure, and so is taken not to change HSE06's.", "The remaining notes are on the crystal's structure and ground state.", "The crystal's relaxation began in space group Cmc2_1 with 6 atoms in the primitive cell, and ended within 0.03 Å of the higher symmetry of space group Cmcm.", "The crystal lies 78 meV per atom above another structure of this formula, one from Alexandria in space group P4_2/mmc."]}, "run_times": {"this_property": ["HSE06 single point with band energies (6 atoms, 162 k-points, bands at 3 k-points): 11 s on 16 vCPUs (Intel Xeon).", "r²SCAN+SOC single point with band energies (6 atoms, 128 k-points, with a search for the band edges over many further k-points): 5 s on 16 vCPUs (AMD EPYC).", "Together these used 4.3 vCPU-minutes.", "Of these, the runs added for a study of the band edges with spin–orbit coupling (methods run: r²SCAN+SOC) used 80 vCPU-seconds.", "A calculation may also rest on runs that weren't added for it."]}}